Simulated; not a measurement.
{"formula": "Y3Ga5O12", "space_group": "Ia-3d", "property": "the elastic constants, and the bulk, shear and Young's moduli", "method": {"name": "small strains, starting from the crystal as relaxed in vdW-DF3-opt2", "program": "VASP 6.6.1", "run_in": "vdW-DF3-opt2", "as_run": ["VASP strained the relaxed crystal, in vdW-DF3-opt2."], "in_general": "The cell is strained slightly along each independent direction, its atoms are relaxed, and the elastic constants are read from the stresses, in the ground state's own method and magnetic order. The moduli are Hill's means for a dense polycrystal at 0 K. They say how a perfect crystal gives at first, and nothing of when it yields or breaks. Our DFT code, VASP or ABINIT gives the forces and stresses, and our own scripts fit the constants to them. Outside our DFT code they also relax the atoms, and they correct VASP's stress for its cutoff."}, "notes": ["VASP strained the relaxed crystal, in vdW-DF3-opt2."], "structure": {"cell": {"a": 12.329}, "sites": [["Y", "24c", 0.125, 0, 0.25], ["Ga", "16a", 0, 0, 0], ["Ga", "24d", 0.375, 0, 0.25], ["O", "96h", 0.027, 0.0565, 0.6502]], "relaxed_in": "vdW-DF3-opt2", "starting_structure": "a measured one from the Crystallography Open Database"}, "values": {"bulk_modulus_in_GPa": 165, "shear_modulus_in_GPa": 84, "Young's_modulus_in_GPa": 214}, "notes_on_the_results": {"notes": ["Elastic constants in GPa (atoms relaxed under strains of about 1%): C₁₁ = 269, C₁₂ = 113, C₄₄ = 87.5.", "A polycrystal, by Hill's mean: bulk modulus 165 GPa, shear modulus 83.5 GPa, Young's modulus 214 GPa, Poisson's ratio 0.28."]}, "run_times": {"this_calculation": ["The learned potential PET-OMat, finite-difference Hessian to precondition DFT's relaxation, 2 runs (80 atoms): 25 s each on 4 vCPUs (AMD EPYC).", "VASP, vdW-DF3-opt2 relaxation in a fixed cell for the elastic constants, 2 runs (80 atoms, 3×3×3 k-mesh, 8 steps): 97 min to 3.5 h each on 32 vCPUs.", "Together these used 165 vCPU-hours."]}}